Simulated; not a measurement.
{"formula": "VSb2", "space_group": "I4/mcm", "property": "orbital make-up of the electronic states", "method": {"name": "r²SCAN, with Löwdin's projections of the states", "program": "our DFT code", "known_error": "In our tests on 61 crystals, our DFT code and VASP agreed within 0.05 eV on a centre and 1 point on a share nine times in ten, but another choice of orbitals often changes a share by 10 to 60% of itself, and typically moves a centre by 0.1 eV, or by 0.3 for an early metal's d and 0.7 for a metal's p."}, "notes": ["Our DFT code projects the states on free atoms' orbitals, made orthogonal by Löwdin's method, and our own script averages over energy, so counts and shares are approximate.", "A shell's centre is the mean energy of the middle 80% of its filled states, over all its element's atoms, and its marks are the means around their 10% and 90% points. Its count includes its share of the bonds, so a formally empty shell has one too.", "Energies are from the Fermi level, and states are counted down to −17 eV. A shell may have gaps between its marks, so its centre is a mean and needn't be a level. Weight in a distant band can pull a mark far out, and the centre too.", "Densities of states are of both spins, and are converged to about 5%, except beside narrow peaks and in dips. Those at the Fermi level are averaged over about 0.1 eV, so beside a steep edge they take in its tail.", "The rest of the states lies in shells that aren't named, such as most elements' outer s, or in no orbital, as between the atoms. Most metals' empty p shells aren't projected on, so their neighbours' counts and shares take in part of that weight.", "These states are calculated without spin–orbit coupling, which would split Sb 5p.", "The remaining notes are on the crystal's structure and ground state.", "A real form can lie above another if it is made at high pressure or temperature. DFT can also misrank two forms, as r²SCAN puts rutile above anatase, and hcp Co above bcc.", "r²SCAN can give a metal moments that are too large, or that the real one lacks, and can choose the wrong order.", "r²SCAN's large moments on V made several metals' volumes over 5% too large in our tests."], "caution": "The crystal's structure or ground state is in some doubt; see the notes after the results.", "structure": {"cell": {"a": 6.542, "c": 5.999}, "sites": [["V", "4a", 0, 0, 0.25], ["Sb", "8h", 0.1546, 0.6546, 0]], "relaxed_in": "r²SCAN", "starting_structure": "a measured one from the Crystallography Open Database"}, "values": {"filled_shells": {"V 3d": {"electrons_per_atom": 4.0, "centre_eV": -2.0, "lower_mark_eV": -4.5, "upper_mark_eV": -0.5}, "Sb 5s": {"electrons_per_atom": 1.7, "centre_eV": -9.73, "lower_mark_eV": -12.2, "upper_mark_eV": -5.0}, "Sb 5p": {"electrons_per_atom": 3.4, "centre_eV": -3.64, "lower_mark_eV": -7.7, "upper_mark_eV": -1.2}}, "states_at_the_fermi_level_per_eV_per_atom": 0.46, "mean_states_per_eV_per_atom_in_ranges_from_the_fermi_level": {"−1.5 to 0 eV": 0.48, "−0.3 to 0 eV": 0.5, "0 to 0.3 eV": 0.73, "0 to 1.5 eV": 0.91}, "shares_at_the_fermi_level_percent": {"V 3d": 61, "Sb 5p": 27, "Sb 5s": 7, "the rest": 5}, "states_at_the_fermi_level_per_eV_per_atom_of_its_element": {"V 3d": 0.84, "Sb 5s": 0.047, "Sb 5p": 0.18}}, "ground_state": {"method": "r²SCAN", "program": "our DFT code", "energy_above_hull_meV_per_atom": 105, "magnetic_order": "antiferromagnetic"}, "notes_on_the_results": {"notes": ["Within 1.5 eV of the Fermi level the density of states, per eV and atom and averaged over about 0.1 eV, is highest (1.42) at +0.85 eV. Within 1.5 eV of the Fermi level it is lowest (0.24) at −0.70 eV.", "The remaining notes are on the crystal's structure and ground state.", "Its volume ends 6% larger and its cell's c ends 6% longer than in the measured structure from which it began, which is beyond the usual error.", "Another structure of this formula, one built by analogy with a form of CrSb₂, in space group Pnnm, lies 50 meV per atom below the crystal."]}, "run_times": {"this_property": ["Our DFT code, r²SCAN single point with density of states (12 atoms, 6×6×6 k-mesh, 1,100-point k-mesh for the density of states, spin-polarised): 58 s on 16 vCPUs (AMD EPYC)."]}}